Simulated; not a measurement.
{"formula": "CeBS3", "space_group": "Pna2_1", "property": "lattice thermal conductivity", "of": {"temperature_K": 300}, "method": {"name": "the phonons' Boltzmann equation with three-phonon, four-phonon and isotope scattering but none by spins, and wave-like tunnelling between branches, on forces from r²SCAN", "program": "The DFT code, phono3py 4.13 and FourPhonon 1.3, with our own scripts for the force constants", "known_error": "In our test of r²SCAN near 300 K on 44 crystals that are bonded in three dimensions, it lay typically 13% above single crystals' measured values and 50% above polycrystals', and one in ten was off by a factor of 2. None of those was a metal or a magnet, or held hydrogen."}, "notes": ["The conductivity is a mean over directions, for the perfect lattice as it is at 0 K, whether or not that survives to this temperature.", "The force constants were fitted to the forces in 70 randomly displaced supercells, with Born charges found by perturbation theory with PBEsol+U, on the crystal as relaxed in that, with a U of 4 eV on Ce.", "The forces are those of the ferromagnetic state that was calculated, at 0 K. Heat that the spins carry is left out, and so is their scattering of phonons. That scattering would lower the lattice's part, above all where the spins are disordered. In our test at 300 K, MnF₂, MnO and MnTe, and NiO and Fe₂O₃ with a U, came out at 0.7 to 1.4 times their measured conductivities, but Cr₂O₃ at 3.4 times.", "The strongest bonds set the cubic forces' share, which says little of a loosely held atom.", "The carriers' medians are weighted by the heat that each mode carries, and that of the free path needn't be the product of the other two. These medians follow whichever modes still carry the heat, so more scattering can raise them.", "Branches are counted from the lowest at each wavevector.", "The phonons' mesh has 315 wavevectors, and a listed mode's share of the heat is that of all its equivalent wavevectors together. The modes nearest Γ also stand for the longer waves that the mesh misses, so their shares, and those of the lowest frequencies, depend on the mesh.", "Tunnelling between branches is in the conductivity, and is left out of the shares of the heat and of the medians.", "An element's sites are numbered in the order in which the structure lists them.", "The heat capacity and the diffusivity too are the vibrations' alone.", "Wavevectors q are in the reciprocal axes of the conventional cell.", "The remaining notes are on the crystal's structure and ground state.", "r²SCAN leaves the 4f electron of trivalent Ce at the Fermi level, which can make an insulator a metal. A partly filled 4f shell has several states in r²SCAN, and a calculation can end in one that is up to 0.1 eV per atom above the lowest.", "r²SCAN can choose the wrong magnetic order, or give one to a crystal that really has none."], "caution": "Some of these results are doubtful; see the notes after them.", "values": {"conductivity_W_per_m_K": 1.4, "conductivity_by_axis_W_per_m_K": {"a": 1.0, "b": 1.2, "c": 1.9}, "isotopically_pure_conductivity_W_per_m_K": 1.4, "conductivity_in_100_nm_grains_W_per_m_K": 1.0, "conductivity_by_axis_within_one_100_nm_grain_W_per_m_K": {"a": 0.78, "b": 0.94, "c": 1.4}, "frequency_below_which_heat_is_carried_in_100_nm_grains_cm-1": {"50%": 46, "90%": 117}, "percent_of_heat_by_the_lowest_three_branches_in_100_nm_grains": 70, "lattice_thermal_diffusivity_mm2_per_s": 0.84, "isochoric_heat_capacity_MJ_per_m3_K": 1.64, "heat_carriers": {"median_free_path_nm": 27, "median_speed_km_per_s": 2.5, "median_lifetime_ps": 9.4, "percent_of_heat_capacity_that_carries_half_the_heat": 0.38}, "frequency_below_which_heat_is_carried_cm-1": {"50%": 40, "90%": 98}, "percent_of_heat_by_frequency_cm-1": {"0 to 20": 11, "20 to 40": 37, "40 to 60": 29, "60 to 80": 8, "80 to 100": 5, "100 to 120": 3, "120 to 140": 2, "over 140": 5}, "percent_of_heat_by_branch": {"1": 22, "2": 28, "3": 28, "4": 2, "5": 2, "6": 2, "7 to 60": 16}, "modes_that_carry_the_most_heat": [{"branch": 3, "at": "q = (0, 0, 1/5)", "equivalent_wavevectors": 2, "frequency_cm-1": 36, "speed_km_per_s": 4.6, "lifetime_ps": 22, "percent_of_heat": 5.4}, {"branch": 2, "at": "q = (0, 1/9, 0)", "equivalent_wavevectors": 2, "frequency_cm-1": 19, "speed_km_per_s": 3.0, "lifetime_ps": 49, "percent_of_heat": 4.0}, {"branch": 3, "at": "q = (1/7, 1/9, 1/5)", "equivalent_wavevectors": 8, "frequency_cm-1": 55, "speed_km_per_s": 4.1, "lifetime_ps": 7.3, "percent_of_heat": 3.8}, {"branch": 3, "at": "q = (1/7, 0, 1/5)", "equivalent_wavevectors": 4, "frequency_cm-1": 47, "speed_km_per_s": 4.3, "lifetime_ps": 11, "percent_of_heat": 3.7}, {"branch": 2, "at": "q = (0, 0, 1/5)", "equivalent_wavevectors": 2, "frequency_cm-1": 22, "speed_km_per_s": 2.9, "lifetime_ps": 37, "percent_of_heat": 3.7}, {"branch": 3, "at": "q = (0, 1/9, 1/5)", "equivalent_wavevectors": 4, "frequency_cm-1": 47, "speed_km_per_s": 4.5, "lifetime_ps": 9.7, "percent_of_heat": 3.4}, {"branch": 3, "at": "q = (1/7, 0, 0)", "equivalent_wavevectors": 2, "frequency_cm-1": 24, "speed_km_per_s": 3.8, "lifetime_ps": 23, "percent_of_heat": 3.0}, {"branch": 3, "at": "q = (1/7, 1/9, 0)", "equivalent_wavevectors": 4, "frequency_cm-1": 40, "speed_km_per_s": 4.3, "lifetime_ps": 9.8, "percent_of_heat": 2.9}], "heat_capacity_weighted_anharmonic_linewidth_percent_of_frequency": 2.7, "cubic_forces_at_classical_thermal_displacements_percent_of_harmonic": 17, "four_phonon_percent_of_heat_carrying_phonons_scattering": 8, "tunnelling_percent_of_conductivity": 13}, "structure": {"cell": {"a": 7.687, "b": 6.023, "c": 8.979}, "sites": [["Ce", "4a", 0.115, 0.0733, 0], ["B", "4a", 0.147, 0.5953, 0.1711], ["S", "4a", 0.0023, 0.5941, 0.0132], ["S", "4a", 0.2029, 0.8658, 0.7024], ["S", "4a", 0.1721, 0.835, 0.2931]], "relaxed_in": "r²SCAN", "starting_structure": "a measured one from the Crystallography Open Database"}, "ground_state": {"method": "r²SCAN", "program": "dft", "energy_above_hull_meV_per_atom": 0, "magnetic_order": "ferromagnetic"}, "notes_on_the_results": {"notes": ["The conductivity would be 8% higher without four-phonon scattering, and unchanged in the relaxation-time approximation.", "Our own correction for the longest sound waves, which phono3py's mesh samples poorly, gives 17% of the conductivity.", "The grains' walls are taken to scatter every phonon. The conductivity in grains includes 0.19 W/(m K) of tunnelling, which was calculated again with the walls' scattering added to the modes' widths. The values by axis within one grain include tunnelling.", "Tunnelling isn't calculated again for the mean values without four-phonon scattering and with one isotope of each element, but is held at 0.18 W/(m K).", "By the fitted force constants, the lowest optical mode at Γ is 70 cm⁻¹, with 93% of its kinetic energy on Ce; and the lowest mode of the waves that double the cell, at q = (1/2, 1/2, 0), is 45 cm⁻¹, with 73% of its kinetic energy on Ce and 25% on S (10% on S2). A mode can be low because its atoms are heavy, so these shares needn't show which atom is held most loosely.", "The fitted force constants give no imaginary phonon.", "Its stability wasn't tested further by a spectrum from frozen waves.", "The remaining notes are on the crystal's structure and ground state.", "Beside the open 4f shell of trivalent Ce, the gap in r²SCAN usually opens at the 4f levels, and one of this size was typically a third of HSE06's in our tests."]}, "run_times": {"this_property": ["Drawing of randomly displaced supercells: 2 s on 4 vCPUs (AMD EPYC).", "r²SCAN single point, 74 runs (spin-polarised): from 34 s (60 atoms, 6 k-points) to 3.8 min (100 atoms, 9 k-points) on 16 vCPUs (AMD EPYC), summing to 2.0 h.", "PBEsol+U single point, 4 runs (20 atoms, spin-polarised): from 25 s (16 k-points, light settings) to 5.8 min (24 k-points) on 4 vCPUs (AMD EPYC), summing to 7.7 min.", "PBEsol+U single point (20 atoms, 120 k-points, spin-polarised): 1.8 min on 16 vCPUs (AMD EPYC).", "PBEsol+U search for the lowest filling of the orbitals, 2 runs (20 atoms, 8 k-points, spin-polarised, light settings): 28 s to 3.3 min each on 4 vCPUs (AMD EPYC).", "PBEsol+U relaxation (20 atoms, 24 k-points, spin-polarised, 9 steps): 3.0 min on 16 vCPUs (AMD EPYC).", "PBEsol+U single point with band energies, 2 runs (20 atoms, 120 k-points, spin-polarised): 63 s (bands at 36 k-points) and 73 s (bands at 55 k-points) on 16 vCPUs (AMD EPYC).", "PBEsol+U DFPT permittivity and Born charges with their ground state (20 atoms, 54 k-points, 360-point k-mesh for the field's response in a reduced basis, spin-polarised): 7.8 min on 16 vCPUs (AMD EPYC).", "phono3py and FourPhonon, phonon Boltzmann transport with three-phonon scattering and randomly sampled four-phonon processes, after a fit of force constants to given forces (20 atoms, 315 three-phonon q-points): 7.4 min on 16 vCPUs (AMD EPYC).", "Together these used 39 vCPU-hours."]}}